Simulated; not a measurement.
{"formula": "LiTl2NbS4", "space_group": "Fddd", "property": "relaxed structure and formation energy", "method": {"name": "r²SCAN+rVV10", "program": "our DFT code", "known_error": "On compounds with a large volume per atom in our tests, it missed measured formation enthalpies by 0.06 eV per atom and volumes by 1.7% on average. Its competing phases and elements may have used any of our builds. Put on one zero, their energies agreed within 0.13 meV per atom in nine of ten, but about one magnetic run in fifty ended in another state."}, "notes": ["A learned potential took the relaxation's first steps, and DFT finished it. No distortion of lower symmetry was looked for, except any that an order of spins or orbitals brings, so the crystal may be unstable against one.", "The values with spin–orbit coupling rest on a further run, with no atom moved. All the others leave it out. In our tests on six compounds, our DFT code and VASP differed by 0.01 eV per atom on average in the coupling's effect on the formation energy.", "The hull is built from a list of measured and predicted phases of these elements, in the same method. Most of those were relaxed by a learned potential and then loosely by DFT, which in a few left the potential's cell as it was.", "In our tests the cohesive energies of 22 transition metals missed by 0.4 eV per atom on average, and a compound carries its elements' errors in proportion.", "Without spin–orbit coupling, which lowers free atoms of Tl, Pb, Bi and Po, the cohesive energy is too high.", "The formation energy is relative to bcc Li, hcp Tl, bcc Nb and orthorhombic S₈.", "Our list of phases has no other structure of this formula, so none was compared.", "The gap in r²SCAN+rVV10 is typically 20 to 30% too narrow, by our tests."], "structure": {"origin_choice": 2, "cell": {"a": 5.946, "b": 12.869, "c": 22.157}, "sites": [["Li", "8a", 0.125, 0.125, 0.125], ["Tl", "16g", 0.125, 0.125, 0.4482], ["Nb", "8b", 0.125, 0.125, 0.625], ["S", "32h", 0.0993, 0.2744, 0.934]], "relaxed_in": "r²SCAN+rVV10", "before_relaxation": {"source": "a calculated one, made by putting other elements into a structure from the Materials Project or the Crystallography Open Database and relaxing it with the learned potential PET-OMat", "space_group": "Fddd", "origin_choice": 2, "cell": {"a": 6.044, "b": 13.613, "c": 22.402}, "sites": [["Li", "8a", 0.125, 0.125, 0.125], ["Tl", "16g", 0.125, 0.125, 0.4515], ["Nb", "8b", 0.125, 0.125, 0.625], ["S", "32h", 0.0962, 0.279, 0.9339]]}}, "values": {"formation_energy_eV_per_atom": -0.921, "energy_above_hull_meV_per_atom": 47, "cohesive_energy_eV_per_atom": 4.1, "band_gap_eV": 2.36, "gap_is_direct": false, "least_direct_gap_eV": 2.47, "density_g_per_cm3": 4.99, "volume_Å3_per_atom": 26.49, "magnetic_order": "none", "formation_energy_with_spin_orbit_eV_per_atom": -0.879, "band_gap_with_spin_orbit_eV": 2.28, "least_direct_gap_with_spin_orbit_eV": 2.4, "dimensions_of_bonding": 3, "is_polar": false, "nearest_neighbours_Å": {"Nb–S": 2.27, "Li–S": 2.47, "Tl–S": 3.2}, "neighbours": {"Li": "4 S at 2.47 Å [LiS₄ tetrahedron, angles 97 to 117°]", "Tl": "8 S at 3.20 to 3.68 Å", "Nb": "4 S at 2.27 Å [NbS₄ tetrahedron]", "S": "1 Nb at 2.27 Å, 1 Li at 2.47 Å and 4 Tl at 3.20 to 3.68 Å"}, "shortest_distances_of_other_pairs_Å": {"Li–Nb": 2.97, "Li–Tl": 3.9, "Tl–Nb": 3.9}, "lowest_mixture_of_other_formulas": [{"formula": "Tl3NbS4", "space_group": "I-43m", "share_of_atoms": 0.667, "formation_energy_eV_per_atom": -0.772, "structure_is_from": "the Materials Project"}, {"formula": "Li3NbS4", "space_group": "I-43m", "share_of_atoms": 0.333, "formation_energy_eV_per_atom": -1.359, "structure_is_from": "the Materials Project"}], "energy_above_that_mixture_meV_per_atom": 47}, "notes_on_the_results": {"notes": ["Through its 4 S, Li shares edges with 4 Tl and 2 Nb, and corners with 8 Tl. Through its 8 S, Tl shares faces with 2 Tl, edges with 2 Li, 6 Tl and 3 Nb, and corners with 4 Li, 4 Tl and 2 Nb. Through its 4 S, Nb shares edges with 2 Li and 6 Tl, and corners with 4 Tl.", "No moments survive from a start with parallel spins.", "The band gap is indirect, from a point near k = (0.33, 1, 1) to a point near k = (0.14, 0, 0). The least direct gap lies at a point near k = (0.2, 0, 0). Here k is in the reciprocal axes of the conventional cell."]}, "run_times": {"relaxation_and_ground_state": ["The learned potential PET-MAD, first guess at the structure, which DFT may not use (16 atoms): 13 s on 4 vCPUs (AMD EPYC).", "Our DFT code, r²SCAN+rVV10 single point (16 atoms, 20 k-points, spin-polarised): 6 s on 16 vCPUs (AMD EPYC).", "Our DFT code, r²SCAN+rVV10 single point (16 atoms, 20 k-points): 7 s on 4 vCPUs (AMD EPYC).", "Our DFT code, r²SCAN+rVV10 relaxation (16 atoms, 20 k-points, 8 steps): 26 s on 4 vCPUs (Intel Xeon 6975P-C).", "Our DFT code, r²SCAN+rVV10 relaxation (16 atoms, 120 k-points, 2 steps): 3 s on one H100 GPU.", "Our DFT code, r²SCAN+rVV10 single point with band energies, 2 runs (16 atoms, 20 k-points): 11 s (bands at 15 k-points) and 15 s (bands at 42 k-points) on 4 vCPUs (AMD EPYC).", "Our DFT code, r²SCAN+rVV10 single point with band energies (16 atoms, 20 k-points, bands at 26 k-points): 8 s on 16 vCPUs (AMD EPYC).", "Our DFT code, r²SCAN+rVV10+SOC single point with band energies (16 atoms, 20 k-points, bands at 11 k-points): 3 s on one H100 GPU.", "Together these used 8.5 vCPU-minutes and 6 s of an H100."]}}